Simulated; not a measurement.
{"formula": "BaAg2MnS4", "space_group": "I222", "property": "lattice thermal conductivity", "of": {"temperature_K": 300}, "method": {"name": "the phonons' Boltzmann equation with three-phonon, four-phonon and isotope scattering but none by electrons or spins, and wave-like tunnelling between branches, on forces from r²SCAN", "program": "The DFT code, phono3py 4.13 and FourPhonon 1.3, with our own scripts for the force constants", "known_error": "In our tests near 300 K, some in PBEsol, crystals that were too anharmonic for this method or had imaginary modes came out at 0.3 to 4 times the measured value."}, "notes": ["The crystal is taken as perfectly ordered, and any mixing of its elements on one kind of site, as in a solid solution, would usually lower the conductivity, and greatly if their masses differ widely.", "The supercells' electrons are smeared by 0.2 eV, which weakens any anomaly that comes from the Fermi surface.", "Wavevectors q are in the reciprocal axes of the conventional cell.", "The remaining notes are on the crystal's structure and ground state.", "Without a U, r²SCAN can turn an insulating sulfide or selenide with moments into a metal, as r²SCAN did GaV₄S₈ in our tests, though most such metals had no gap in HSE06 either.", "r²SCAN can give a metal moments that are too large, or that the real one lacks, and can choose the wrong order."], "caution": "Some of these results are doubtful; see the notes after them.", "values": {"conductivity_W_per_m_K": null}, "structure": {"cell": {"a": 6.328, "b": 7.123, "c": 8.128}, "sites": [["Ag", "4i", 0, 0, 0.3065], ["Ba", "2b", 0.5, 0, 0], ["Mn", "2d", 0, 0.5, 0], ["S", "8k", 0.1797, 0.302, 0.166]], "relaxed_in": "r²SCAN", "starting_structure": "a calculated one from the Alexandria database"}, "ground_state": {"method": "r²SCAN", "program": "dft", "energy_above_hull_meV_per_atom": 70, "magnetic_order": "ferromagnetic"}, "notes_on_the_results": {"notes": ["The conductivity isn't settled, since at 300 K the calculated widths of its phonons are on average 13.1% of their frequencies, and we trust this perturbation theory only up to 8%. Without four-phonon scattering, whose calculated rates are unsure once they are so high, the mean width would be 5.8%. The fitted force constants give no imaginary phonon.", "The solution itself came to 0.46 W/(m K), as a mean over directions. That and the figures below may be far off, and count as no values. In our tests, crystals that were too anharmonic mostly came out at 0.4 to 0.9 times their measured conductivities, but CuI at 4 times. The force constants were fitted to the forces in 174 randomly displaced supercells, without the long-range forces of Born charges, which need a gap.", "By direction, the solution came to 0.48 W/(m K) along a, 0.51 along b and 0.37 along c.", "The forces are those of the ferromagnetic state that was calculated, at 0 K. Heat that the spins carry is left out, and so is their scattering of phonons. That scattering would lower the lattice's part, above all where the spins are disordered. In r²SCAN the crystal has no gap, or one of under 0.1 eV. Heat that electrons carry, which is most of a good metal's, is left out, and so is their scattering of phonons. In our test, InAs, InSb and black phosphorus, whose calculated gaps are under 0.1 eV, came within 13% of their measured conductivities. Cu, TiC and θ-TaN came within 15% of the lattice's part in published calculations that have that scattering, but W was 4 times as high. Al was about 2 to 3.5 times as high as published even without it. TiN, HfN, TaC and NbC, which were checked for their high values, were 4 to 9 times as high as published lattice parts.", "The heat capacity is 1.70 MJ/(m³ K). In displacements as large as classical thermal motion's, the cubic forces are 27% of the harmonic ones. The strongest bonds set that figure, which says little of a loosely held atom. Over all the modes, most of which carry little heat, the phonons' widths are on average 13.1% of their frequencies, and would be 5.8% without four-phonon scattering. Four-phonon collisions make 31% of the scattering of those that carry the heat.", "Half of the heat is carried by phonons below 39 cm⁻¹, and nine tenths below 183, in a spectrum that reaches 359 and whose widest gap runs from 272 to 315. Half is carried by free paths of over 2.2 nm, in modes that hold 1.8% of the heat capacity. Half is carried by phonons that are faster than 1.3 km/s, and half by those that live longer than 1.6 ps. These medians follow whichever modes still carry the heat, so more scattering can raise them.", "By frequency, in steps of 25 cm⁻¹ from zero, the shares of the heat are 38, 17, 17, 10, 3, 2, 2, 1, 4 and 2%, with 3% above 250. By branch, counted from the lowest at each wavevector, the first 6 carry 22, 23, 7, 5, 4 and 5%, and the other 18 together 33%.", "These are the 8 modes with the largest shares of the heat on this mesh of 1,386 wavevectors, each with its number of equivalent wavevectors, its frequency, speed and lifetime, and their joint share: branch 2 at q = (0, 0, 1/7), ×2, 10 cm⁻¹, 1.8 km/s, 37 ps, 3.0%; branch 2 at q = (1/11, 1/9, 1/7), ×8, 17 cm⁻¹, 1.8 km/s, 11 ps, 2.5%; branch 1 at q = (0, 1/9, 0), ×2, 9 cm⁻¹, 1.7 km/s, 34 ps, 2.1%; branch 1 at q = (0, 0, 1/7), ×2, 8 cm⁻¹, 1.3 km/s, 47 ps, 2.0%; branch 2 at q = (0, 1/9, 0), ×2, 12 cm⁻¹, 2.2 km/s, 20 ps, 2.0%; branch 1 at q = (1/11, 0, 0), ×2, 6 cm⁻¹, 1.3 km/s, 58 ps, 2.0%; branch 2 at q = (1/11, 0, 0), ×2, 11 cm⁻¹, 2.1 km/s, 19 ps, 1.7%; branch 2 at q = (1/11, 0, 1/7), ×4, 15 cm⁻¹, 1.9 km/s, 11 ps, 1.7%. The modes nearest Γ also stand for the longer waves that the mesh misses, so their shares, and those of the lowest frequencies, depend on the mesh. The four-phonon rates are sampled at random, so the lifetime and share of a mode that is scattered mostly that way can be far off.", "It would be 46% higher without four-phonon scattering, the same with one isotope of each element, and the same by relaxation times, which treat every collision as resisting the flow. Tunnelling between modes gives 41% of it, or 0.19 W/(m K), which is left out of the shares of the heat above. Our own correction for the longest sound waves, which phono3py's mesh samples poorly, gives 6% of the conductivity. In grains of 100 nm, whose walls scatter every phonon, it is 0.43 W/(m K), or 93% as much. That includes 0.19 W/(m K) of tunnelling, which was calculated again with the walls' scattering added to the modes' widths. Of the heat in those grains, tunnelling aside, half is carried below 49 cm⁻¹ and nine tenths below 200, and the lowest three branches carry 47%. With tunnelling, the conductivity within such a grain is 0.46 W/(m K) along a, 0.49 along b and 0.34 along c. Tunnelling isn't calculated again for the mean values without four-phonon scattering and with one isotope of each element, but is held at 0.19 W/(m K).", "By the fitted force constants, the lowest optical mode at Γ is 40 cm⁻¹, moving the atoms mostly along c, with 100% of its kinetic energy on Ag; and the lowest mode of the waves that double the cell, at the zone-boundary point q = (0, 0, 1), is 31 cm⁻¹, with 47% of its kinetic energy on Ag, 33% on Mn and 16% on S. Under 40 cm⁻¹ the fit can be off by tens of cm⁻¹, and can hide a weak instability. A mode can be low because its atoms are heavy, so these shares needn't show which atom is held most loosely.", "At 300 K its phonons are strongly damped. Heat then also shifts their frequencies, which is left out, and can change the value by a third or more.", "A separate calculation of its harmonic spectrum, by frozen waves, found no imaginary mode at its own wavevectors."]}, "run_times": {"this_property": ["Drawing of randomly displaced supercells: 1 s on 4 vCPUs (Intel Xeon).", "r²SCAN single point, 182 runs (spin-polarised): from 10 s (24 atoms, 24 k-points) to 3.7 min (40 atoms, 72 k-points) on 16 vCPUs, summing to 2.2 h.", "phono3py and FourPhonon, phonon Boltzmann transport with three-phonon scattering and randomly sampled four-phonon processes, after a fit of force constants to given forces (8 atoms, 1,386 three-phonon q-points): 6.3 min on 16 vCPUs (AMD EPYC).", "Together these used 37 vCPU-hours."]}}